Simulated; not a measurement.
{"formula": "NdCu2Ge2", "space_group": "I4/mmm", "property": "vacancy", "of": {"defect": "Nd vacancy", "charge": 0}, "method": {"name": "r²SCAN supercell, relaxed in a fixed cell", "program": "our DFT code", "known_error": "In 25 pure metals the vacancy's energy was 0.3 eV from the measured one on average and up to 1.1 eV off; no alloy or metallic compound was checked, and of magnetic compounds only two oxides, whose O vacancies were 0.3 and 0.9 eV too high."}, "notes": ["It is in a supercell of 50 atoms that repeats every 9.3 Å.", "The 4f electrons of Nd are held in the core, so their moments are left out, and their number can't change beside a vacancy.", "In the compound the chemical potential of Nd is at most its element's, and wherever it is lower, the vacancy costs less by as much.", "The remaining notes are on the crystal's structure and ground state.", "Nd is calculated as trivalent, with its 4f electrons held in the core, so their moment and levels are left out. Its PAW file is pslibrary's, regenerated with an added f projector that was set by agreement with VASP."], "caution": "Some of these results are doubtful; see the notes after them.", "values": {"formation_energy_with_its_atom_put_in_its_element_eV": 4.54, "the_same_with_no_atom_moved_eV": 4.6, "element_as": "double hcp Nd (space group P6_3/mmc)", "change_of_net_moment_without_4f_moments_muB": 0.0}, "structure": {"cell": {"a": 4.137, "c": 10.188}, "sites": [["Nd", "2a", 0, 0, 0], ["Cu", "4d", 0, 0.5, 0.25], ["Ge", "4e", 0, 0, 0.3768]], "relaxed_in": "r²SCAN", "starting_structure": "a calculated one from the Materials Project"}, "ground_state": {"method": "r²SCAN", "program": "our DFT code", "energy_above_hull_meV_per_atom": 0, "magnetic_order_without_4f_moments": "none"}, "notes_on_the_results": {"notes": ["The energy with no atom moved is rough, since it adds the gain by relaxing as found on the relaxation's coarser k-points.", "Relaxing moves the nearest atoms: 8 Ge by 0.04 Å inwards; 8 Cu by under 0.01 Å.", "The final run's finer k-points raised the vacancy's energy by 0.19 eV, which is included. A learned potential (PET-OMat) gave DFT its first guess, and found no other low minimum by pushing the atoms around this vacancy."]}, "run_times": {"this_property": ["The learned potential PET-OMat, relaxations of a supercell with a vacancy (49 atoms, 1 defect position): 35 s on 16 vCPUs (AMD EPYC).", "Our DFT code, r²SCAN relaxation in a fixed cell, 2 runs (18 k-points, 4 steps): 36 s (50 atoms) and 39 s (49 atoms) on 16 vCPUs (AMD EPYC).", "Our DFT code, r²SCAN single point, 5 runs: from 18 s (49 atoms, 18 k-points) to 3.0 min (49 atoms, 200 k-points) on 16 vCPUs (AMD EPYC), summing to 5.6 min.", "Our DFT code, r²SCAN single point (5 atoms, 180 k-points): 15 s on 4 vCPUs (AMD EPYC).", "Together these used 2.0 vCPU-hours.", "Its runs, timed or not, include those on the perfect crystal, but not any shared ones behind its element's energy."]}}